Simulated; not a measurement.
{"formula": "La6PtAu5", "space_group": "Immm", "property": "Mössbauer parameters", "of": {"nucleus": "197Au"}, "method": {"name": "r²SCAN", "program": "dft", "known_error": "Those of linear gold(I) were 11 to 38% too small, and those of square-planar gold(III) up to 1.9 mm/s off, most of all where the measured one is near zero."}, "notes": ["Spin–orbit coupling is left out, which can move the gradients at and beside Pt and Au. In our tests it moved some heavy elements' by next to nothing, and Bi's in Bi₂Se₃ by over half.", "The line was fitted to shifts from −1.47 to +2.45 mm/s, so one outside that range may be further off."], "caution": "Some of these results are doubtful; see the notes after them.", "structure": {"cell": {"a": 5.275, "b": 7.521, "c": 15.961}, "sites": [["La", "4g", 0, 0.2398, 0], ["La", "8l", 0, 0.2562, 0.3389], ["Pt", "2b", 0, 0.5, 0.5], ["Au", "2c", 0.5, 0.5, 0], ["Au", "4i", 0, 0, 0.1809], ["Au", "4j", 0.5, 0, 0.3339]], "relaxed_in": "r²SCAN", "starting_structure": "a calculated one from the Alexandria database"}, "values": {"sites": {"Au1": {"isomer_shift_mm_per_s": null, "quadrupole_splitting_mm_per_s": -0.45, "Vzz_1e21_V_per_m2": -4.27, "asymmetry": 0.06, "Vzz_axis": "along a"}, "Au2": {"isomer_shift_mm_per_s": null, "quadrupole_splitting_mm_per_s": 0.12, "Vzz_1e21_V_per_m2": 1.09, "asymmetry": 0.69, "Vzz_axis": "along a"}, "Au3": {"isomer_shift_mm_per_s": null, "quadrupole_splitting_mm_per_s": -0.33, "Vzz_1e21_V_per_m2": -3.0, "asymmetry": 0.37, "Vzz_axis": "along c"}}}, "ground_state": {"method": "r²SCAN", "program": "dft", "energy_above_hull_meV_per_atom": 75, "magnetic_order": "none"}, "notes_on_the_results": {"notes": ["The parameters are for atoms at rest. Velocities are for the γ ray of 77.3 keV. The splitting has the sign of eQVzz, for the ground level's tabulated quadrupole moment Q of +547 mb (Stone, IAEA, INDC(NDS)-0833, 2021). A site's number counts its element's sites in the structure's order.", "At Au1 the isomer shift comes out as +6.86 mm/s.", "At Au1, a coarser mesh of k-points changes the quadrupole splitting by 0.03 mm/s.", "At Au2 the isomer shift comes out as +6.82 mm/s.", "At Au2, a coarser mesh of k-points changes the quadrupole splitting by 0.02 mm/s.", "At Au3 the isomer shift comes out as +6.38 mm/s.", "By Löwdin's projections in the DFT code, Au1's d orbitals hold 9.60 electrons, and dxy + dx²−y² − (dxz + dyz)/2 − dz² is −0.01, with z along the axis of Vzz; Au2's d orbitals hold 9.59 electrons, and dxy + dx²−y² − (dxz + dyz)/2 − dz² is 0.00, with z along the axis of Vzz; Au3's d orbitals hold 9.61 electrons, and dxy + dx²−y² − (dxz + dyz)/2 − dz² is 0.00, with z along the axis of Vzz. These counts move charge from anions to cations, so they compare only between sites with like neighbours, and to about 0.03 electron. A positive imbalance makes Vzz more positive, but uneven p orbitals, which aren't counted, often outweigh it.", "The isomer shift is against a source in Pt, from the density at the nucleus by a straight line that is fitted to the measured shifts of 12 sites. It misses those by nearly a fifth of their range, so the shift isn't given as a value."]}, "run_times": {"this_property": ["r²SCAN single point with electric field gradients (12 atoms, 576 k-points): 90 s on 4 vCPUs (Intel Xeon).", "r²SCAN single point with electric field gradients on a coarser k-mesh as a check (12 atoms, 320 k-points): 2.3 min on 4 vCPUs (Intel Xeon).", "r²SCAN single point (12 atoms, 320 k-points): 27 s on 16 vCPUs (Intel Xeon).", "Together these used 22 vCPU-minutes."]}}